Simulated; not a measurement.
{"material": "amorphous SiO₂/largely crystalline HfO₂ with an oxide layer of 75% Nb and 25% Li", "family": "dipole layers between amorphous silica and largely crystalline hafnia", "design": {"dopant": "Li", "codopant": "Nb", "share": 75}, "added_cations_1e14_per_cm2": {"Li": 1.81, "Nb": 5.44}, "method": "Learned potentials made this structure. NEP89 quenched the two films, and PET-MAD relaxed them, and then, with every mass set to 25 u, melted the middle of the stack at 5000 K, held it at 3200 K for 4.5 ps, cooled it to 1400 K in 9 ps and then to 100 K, and relaxed it. r²SCAN at 500 eV (PAW, Γ point, dipole correction) then relaxed it for up to 12 steps, towards 0.12 eV/Å. Atoms tagged 0 stayed where the potentials put them, and those tagged 2 moved as one body. The undoped stacks' and crystalline oxides' values were calculated beforehand in the DFT code, with the same PAW files. A threshold shift is the vacuum step of a blank, which is the same stack with a layer of HfO₂, less this stack's.", "check_against_measurements": "This method missed its check: for six elements, differences between mean shifts were 0.32 V off, where 0.25 was allowed and predicting no change gives 0.44. That supports a large change's direction, and not its size. The other quantities are unchecked. No measured shift was compared for Li. No measured shift was compared for Nb.", "limits": "There is no silicon channel, gate metal or fixed charge, and the layer was put at the interface by hand. The potentials have no explicit long-range electrostatics. PET-MAD's energies favour large dipoles more than r²SCAN's do, so it probably exaggerates differences between layers. The slab's free faces can set its gap. The melt's height is fixed by an assumed volume for each oxide, which the added thickness mostly repeats.", "note": "This is one small glass. Its step scatters from glass to glass by 0.6 to 1.2 V, depending on the layer, so only the mean of many is a prediction. A state's shares are as the DFT code divides it among the atoms, and another division would give other shares.", "zero_of_the_shifts": "The blank only adds HfO₂ to HfO₂, which should shift nothing, yet its vacuum step lies 0.26 ± 0.05 V from that of the stack with no layer, for an unknown cause. So the zero of these shifts is unsure by about that much, and those from the blank were mostly more negative than the measured ones.", "threshold_shift_of_all_cells_V": {"mean": -0.38, "standard_error": 0.066, "cells": 128, "mean_from_the_stack_with_no_layer": -0.116}, "r2SCAN": {"vacuum_step_hafnia_less_silica_eV": -0.706, "slab_gap_eV": 3.468, "highest_filled_state_shares": {"O": 0.96, "Si": 0.0, "Hf": 0.04, "Li": 0.0, "Nb": 0.0}, "lowest_empty_state_shares": {"O": 0.31, "Si": 0.01, "Hf": 0.04, "Li": 0.0, "Nb": 0.65}, "threshold_shift_V": -0.27, "largest_force_left_eV_per_angstrom": 0.079, "dopants": {"Li": {"effective_coordination_number": 2.94, "oxygen_bond_angstrom": 1.959, "share_of_its_oxygens_on_Si": 0.0, "share_of_its_oxygens_on_Hf": 0.4}, "Nb": {"effective_coordination_number": 4.9, "oxygen_bond_angstrom": 1.94, "share_of_its_oxygens_on_Si": 0.19, "share_of_its_oxygens_on_Hf": 0.59}}, "Si_O_Si_bridges": 45, "oxygens_on_one_Si": 6, "O_O_bonds": 0}, "structure_from_the_learned_potentials": {"cell_angstrom": [10.5, 10.5, 29.0], "elements": "O O O O O O Si O Si Si Si O O O O O Si Si Si O O O O O O Si Si Si O O O Si O O O O Si O O O O Si O O O O Si Si O O Si Si O O Si O O O O O Si Si Si Si O O O Si O O O Si O O Hf O O Hf O Hf O O O Hf O Hf O O O O Hf O Hf Hf Hf Hf O O O O O O Hf O O O Hf O Hf O O O O Hf O O Hf Hf O O O Hf O O Hf O Hf O O O Hf Hf O O O Hf Hf O O O O Hf O O O Li Nb O O O O O Nb O Nb O O Nb O Nb O Li O O O O O Nb", "tags": "101110011011010001010010011000100001011110010000100011110011111001010101211122122221221112212111211211222111121122221212211221122111221221112221111111111111111111111111", "positions_angstrom": [[7.792, 2.458, 9.9], [5.072, 6.774, 6.388], [5.836, 4.327, 9.349], [7.56, 4.803, 11.215], [0.105, 8.487, 11.92], [7.881, 7.636, 6.051], [1.552, 8.604, 6.394], [5.862, 8.791, 10.609], [4.283, 4.811, 9.538], [4.148, 9.952, 6.226], [2.409, 5.003, 14.257], [4.16, 6.03, 10.589], [2.979, 3.093, 6.295], [3.457, 1.888, 12.562], [3.766, 5.393, 8.118], [9.77, 1.144, 8.483], [4.413, 2.364, 6.527], [5.331, 8.882, 12.149], [8.202, 1.289, 8.887], [3.494, 3.556, 10.267], [1.189, 4.68, 7.877], [5.832, 3.13, 6.219], [1.534, 0.241, 12.06], [2.469, 7.542, 7.258], [9.342, 5.638, 5.33], [0.684, 7.048, 11.403], [2.902, 0.372, 12.91], [9.357, 4.074, 5.777], [6.7, 7.83, 8.243], [0.802, 9.751, 7.257], [0.996, 6.654, 9.842], [0.252, 5.694, 8.738], [4.373, 0.968, 5.679], [9.897, 6.681, 7.738], [2.63, 5.498, 5.795], [8.103, 7.393, 10.307], [3.447, 0.871, 8.68], [3.755, 8.746, 16.11], [0.466, 9.944, 9.885], [5.696, 2.721, 11.393], [9.848, 6.173, 11.855], [7.42, 2.819, 6.499], [1.883, 1.278, 8.497], [3.445, 5.043, 12.971], [0.444, 3.66, 5.689], [4.423, 2.023, 8.115], [1.805, 4.212, 6.42], [0.62, 0.262, 8.496], [4.76, 7.43, 12.639], [3.784, 10.035, 7.819], [9.432, 7.019, 6.198], [6.34, 7.835, 6.665], [4.103, 9.88, 12.436], [9.526, 5.043, 9.592], [7.156, 8.609, 9.617], [2.146, 7.022, 12.087], [8.34, 2.939, 5.091], [7.462, 1.465, 7.432], [5.486, 5.009, 16.429], [3.877, 0.933, 10.242], [4.121, 2.303, 11.134], [8.682, 5.884, 10.714], [3.647, 6.377, 12.076], [3.541, 6.37, 6.843], [8.438, 3.956, 7.175], [7.755, 10.164, 9.371], [2.795, 9.296, 5.521], [6.75, 3.581, 10.476], [5.598, 9.187, 6.101], [9.345, 0.27, 12.043], [0.24, 7.899, 5.654], [0.213, 10.049, 11.485], [7.979, 3.052, 21.891], [6.709, 4.65, 19.97], [5.248, 4.7, 18.469], [1.092, 6.459, 18.119], [7.978, 10.053, 21.892], [4.14, 1.298, 22.388], [9.106, 3.177, 18.568], [1.475, 6.547, 23.484], [8.023, 1.3, 23.848], [0.007, 6.549, 22.09], [0.006, 3.049, 22.092], [7.555, 2.762, 19.808], [2.77, 4.798, 23.86], [1.475, 3.047, 23.484], [0.069, 10.01, 19.009], [1.478, 4.824, 20.017], [9.098, 1.277, 20.265], [8.022, 4.8, 23.847], [6.73, 3.047, 23.478], [3.992, 4.737, 20.221], [9.392, 4.798, 22.376], [2.633, 3.047, 19.844], [6.825, 1.431, 16.832], [8.198, 9.909, 19.522], [0.329, 1.298, 23.904], [9.283, 5.107, 20.253], [6.653, 0.884, 19.832], [5.583, 1.297, 23.909], [6.587, 8.728, 19.652], [8.868, 6.226, 15.021], [1.476, 10.047, 23.484], [0.328, 4.799, 23.906], [2.729, 6.551, 21.902], [9.052, 6.249, 17.95], [2.592, 6.533, 19.694], [5.722, 0.016, 17.474], [5.08, 10.103, 19.335], [0.005, 10.047, 22.093], [8.773, 8.764, 17.746], [3.918, 1.198, 20.243], [5.253, 10.048, 22.096], [6.729, 6.546, 23.477], [2.77, 1.301, 23.861], [5.582, 8.296, 23.909], [7.826, 6.488, 19.745], [9.393, 1.298, 22.376], [2.45, 10.491, 14.415], [2.728, 3.052, 21.901], [7.98, 6.552, 21.891], [10.451, 4.786, 18.585], [6.571, 6.346, 18.147], [2.77, 8.3, 23.858], [4.142, 8.297, 22.387], [1.282, 8.112, 19.869], [4.45, 6.817, 16.224], [5.582, 4.797, 23.909], [8.022, 8.299, 23.846], [3.887, 6.377, 18.136], [2.022, 10.012, 19.979], [10.348, 1.526, 18.546], [0.328, 8.296, 23.906], [5.253, 3.048, 22.096], [6.304, 2.904, 18.107], [6.73, 10.046, 23.478], [9.393, 8.298, 22.376], [1.311, 1.42, 20.071], [9.145, 8.118, 20.18], [0.33, 3.998, 16.398], [5.254, 6.547, 22.095], [4.14, 4.797, 22.388], [2.728, 10.054, 21.902], [1.194, 3.083, 18.36], [8.5, 0.781, 17.65], [9.472, 7.581, 13.914], [7.441, 5.932, 16.356], [0.836, 5.1, 13.939], [0.98, 1.162, 16.78], [7.261, 1.127, 14.835], [3.539, 3.425, 17.973], [0.897, 8.916, 16.77], [2.27, 2.718, 16.633], [9.04, 9.439, 14.538], [2.517, 10.055, 16.324], [7.974, 4.14, 16.048], [6.66, 9.454, 12.947], [10.453, 8.103, 18.262], [3.454, 1.325, 16.342], [8.084, 0.046, 13.554], [2.93, 6.199, 15.198], [9.489, 9.893, 16.361], [2.673, 3.581, 15.026], [6.316, 7.176, 15.492], [9.391, 2.919, 13.961], [3.046, 10.099, 18.28], [3.832, 8.529, 20.244], [9.726, 4.351, 14.913]]}, "structure_after_r2SCAN": {"cell_angstrom": [10.5, 10.5, 29.0], "elements": "O O O O O O Si O Si Si Si O O O O O Si Si Si O O O O O O Si Si Si O O O Si O O O O Si O O O O Si O O O O Si Si O O Si Si O O Si O O O O O Si Si Si Si O O O Si O O O Si O O Hf O O Hf O Hf O O O Hf O Hf O O O O Hf O Hf Hf Hf Hf O O O O O O Hf O O O Hf O Hf O O O O Hf O O Hf Hf O O O Hf O O Hf O Hf O O O Hf Hf O O O Hf Hf O O O O Hf O O O Li Nb O O O O O Nb O Nb O O Nb O Nb O Li O O O O O Nb", "tags": "101110011011010001010010011000100001011110010000100011110011111001010101211122122221221112212111211211222111121122221212211221122111221221112221111111111111111111111111", "positions_angstrom": [[7.85, 2.473, 9.895], [5.072, 6.774, 6.388], [5.921, 4.315, 9.28], [7.608, 4.826, 11.212], [0.319, 8.404, 11.907], [7.881, 7.636, 6.051], [1.552, 8.604, 6.394], [5.997, 8.803, 10.614], [4.382, 4.836, 9.504], [4.148, 9.952, 6.226], [3.088, 4.926, 14.275], [4.39, 6.102, 10.501], [2.979, 3.093, 6.295], [3.525, 1.935, 12.537], [3.766, 5.393, 8.118], [9.77, 1.144, 8.483], [4.413, 2.364, 6.527], [5.554, 8.91, 12.17], [8.202, 1.289, 8.887], [3.565, 3.618, 10.252], [1.189, 4.68, 7.877], [5.832, 3.13, 6.219], [1.776, 0.085, 12.105], [2.469, 7.542, 7.258], [9.342, 5.638, 5.33], [0.854, 6.959, 11.379], [3.146, 0.376, 12.916], [9.357, 4.074, 5.777], [6.7, 7.83, 8.243], [0.802, 9.751, 7.257], [1.064, 6.629, 9.796], [0.252, 5.694, 8.738], [4.373, 0.968, 5.679], [9.897, 6.681, 7.738], [2.63, 5.498, 5.795], [8.216, 7.394, 10.286], [3.447, 0.871, 8.68], [4.537, 8.68, 15.905], [0.566, 9.946, 9.891], [5.754, 2.742, 11.349], [9.983, 6.124, 11.847], [7.42, 2.819, 6.499], [1.883, 1.278, 8.497], [3.918, 5.022, 12.859], [0.444, 3.66, 5.689], [4.423, 2.023, 8.115], [1.805, 4.212, 6.42], [0.62, 0.262, 8.496], [4.918, 7.484, 12.625], [3.784, 10.035, 7.819], [9.432, 7.019, 6.198], [6.34, 7.835, 6.665], [4.416, 10.005, 12.401], [9.554, 5.027, 9.592], [7.24, 8.596, 9.599], [2.338, 6.891, 12.0], [8.34, 2.939, 5.091], [7.462, 1.465, 7.432], [6.352, 4.98, 16.392], [3.892, 0.97, 10.23], [4.174, 2.345, 11.11], [8.764, 5.885, 10.735], [3.892, 6.386, 12.006], [3.541, 6.37, 6.843], [8.438, 3.956, 7.175], [7.812, 10.156, 9.339], [2.795, 9.296, 5.521], [6.81, 3.605, 10.453], [5.598, 9.187, 6.101], [9.585, 0.193, 12.085], [0.24, 7.899, 5.654], [0.435, 9.976, 11.505], [8.934, 2.923, 21.854], [7.636, 4.543, 19.929], [6.156, 4.605, 18.437], [2.012, 6.338, 18.094], [8.933, 9.924, 21.854], [5.095, 1.169, 22.351], [10.008, 3.049, 18.542], [2.43, 6.418, 23.446], [8.977, 1.171, 23.811], [0.962, 6.42, 22.052], [0.961, 2.92, 22.054], [8.477, 2.659, 19.788], [3.724, 4.669, 23.822], [2.43, 2.918, 23.446], [0.955, 9.885, 19.001], [2.415, 4.692, 19.982], [10.01, 1.158, 20.238], [8.977, 4.67, 23.809], [7.684, 2.918, 23.441], [4.929, 4.61, 20.175], [10.347, 4.669, 22.338], [3.566, 2.908, 19.803], [7.658, 1.278, 16.896], [9.131, 9.787, 19.516], [1.284, 1.169, 23.867], [10.216, 4.958, 20.23], [7.577, 0.765, 19.739], [6.538, 1.168, 23.872], [7.519, 8.612, 19.653], [9.649, 6.172, 15.03], [2.43, 9.918, 23.447], [1.283, 4.67, 23.868], [3.684, 6.422, 21.865], [9.984, 6.142, 17.957], [3.498, 6.42, 19.671], [6.563, -0.178, 17.44], [5.995, 9.951, 19.326], [0.96, 9.918, 22.055], [9.643, 8.611, 17.743], [4.848, 1.067, 20.195], [6.208, 9.918, 22.059], [7.684, 6.417, 23.44], [3.725, 1.172, 23.823], [6.537, 8.167, 23.872], [8.766, 6.363, 19.724], [10.347, 1.169, 22.339], [2.872, 10.473, 14.443], [3.682, 2.923, 21.863], [8.935, 6.422, 21.854], [11.378, 4.661, 18.561], [7.468, 6.273, 18.157], [3.725, 8.171, 23.82], [5.096, 8.168, 22.349], [2.186, 7.984, 19.848], [5.257, 6.758, 16.193], [6.537, 4.668, 23.872], [8.976, 8.17, 23.808], [4.794, 6.317, 18.112], [2.917, 9.885, 19.96], [11.245, 1.399, 18.517], [1.283, 8.167, 23.868], [6.208, 2.918, 22.059], [7.164, 2.794, 18.105], [7.684, 9.917, 23.441], [10.348, 8.168, 22.338], [2.231, 1.296, 20.043], [10.083, 7.989, 20.162], [1.204, 3.886, 16.421], [6.209, 6.418, 22.057], [5.095, 4.668, 22.35], [3.682, 9.925, 21.864], [2.104, 2.946, 18.348], [9.39, 0.643, 17.602], [9.92, 7.495, 13.815], [8.245, 5.91, 16.352], [1.521, 5.127, 14.016], [1.842, 1.07, 16.766], [7.857, 1.061, 14.858], [4.429, 3.334, 17.903], [1.716, 8.806, 16.735], [3.118, 2.624, 16.597], [9.444, 9.241, 14.531], [3.317, 9.972, 16.296], [8.812, 4.104, 16.134], [6.911, 9.342, 12.987], [11.346, 7.966, 18.234], [4.293, 1.213, 16.259], [8.418, -0.166, 13.604], [3.75, 6.055, 15.211], [10.245, 9.692, 16.297], [3.426, 3.482, 14.961], [7.126, 7.176, 15.494], [10.18, 2.93, 13.959], [3.892, 9.952, 18.225], [4.752, 8.402, 20.202], [10.493, 4.281, 14.998]]}, "run_times": ["melt and quench of 2 cells with the learned potential PET-MAD, 64 runs (168 atoms): 2,368 to 6,025 s each on 4 vCPUs (AMD EPYC, Intel Xeon).", "r²SCAN relaxation, 128 runs (168 atoms): 86 to 1,017 s each on 16 vCPUs (AMD EPYC, Intel Xeon).", "HSE06 single point, 4 runs (168 atoms): 381 to 480 s each on 16 vCPUs (AMD EPYC)."]}